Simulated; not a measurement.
{"series": "On fluorides and fluorinated surfaces, a metal atom takes 4 Br in exchange for the surface's halide", "what_changes": "the surface", "about": "These values are gathered from the members' own records, and the series may have further members that aren't given here. A pair of members is compared in the methods that have both. The methods disagree on it if two put it in opposite orders, each by more than any stated margin, and it's otherwise too close to tell if one is within that margin. Signs are counted likewise. A percentage is null where the mean size is within the margin. Agreement between methods doesn't show that they're right.", "quantities": [{"quantity": "the energy to take up the last ligand from its acid, in eV", "methods_and_checks": ["A model of a step in thermal atomic layer etching. Materials and reagents are varied systematically, so this pair needn't be a known or workable etch. Each value is the energy of its equation's right side less the left, so a large positive one is a very unfavourable step. What isn't in square brackets is a gas. Each gas is the one written molecule, though some would condense or form dimers, as those of Al and Ga do strongly. Plane-wave PAW DFT, with no zero-point terms. Learned potentials proposed the structures, r²SCAN+rVV10 converged them, and any other method is a single point on those. RPBE has no dispersion term, so can put a state that dispersion binds, as it does a large adsorbed molecule, far too high. This sort missed our check against the temperatures at which chlorosilanes and TiCl₄ begin to etch fluoride powders, which tests only an order. Over 17 cases, the energy of an atom's whole removal from one flat face in r²SCAN+rVV10 put 28 of 38 like pairs (74%) in the measured order, where the mark was 75% and chance gives 50%. Those cases rest on seven slabs, and no other ligand or sort of surface was tested. With two or more ligands on the atom, one search alone can miss a far lower form. "], "members": [{"member": "HfF₄(100)", "note": "[Hf with 3 Br] + HBr → [Hf with 4 Br] + HF. With 3 Br, a ligand is mainly bonded to a neighbouring Hf atom. By a learned potential, the surface with 4 Br on its Hf atom and 4 F fewer is metastable by about 0.7 eV.", "r²SCAN+rVV10": 1.06, "HSE06-D3(BJ)": 0.89, "ωB97M-V": 1.05}, {"member": "HfF₄(100) with one added HfF₄ unit", "note": "[Hf with 3 Br] + HBr → [Hf with 4 Br] + HF. It starts from a rebuilt surface, 0.09 eV below the prepared one in r²SCAN+rVV10, in which the Hf atom has 6 F as neighbours. HSE06-D3(BJ), rev-vdW-DF2 and above all RPBE put the prepared surface below the rebuilt one, which shifts their values wherever only one side is rebuilt. With 4 Br, 1 of the surface's own F has gone to a new site, and that state's energy includes this, on which the methods can differ much. With 4 Br, a ligand is mainly bonded to a neighbouring Hf atom.", "r²SCAN+rVV10": 0.42, "HSE06-D3(BJ)": 0.24, "rev-vdW-DF2": 0.37, "ωB97M-V": 0.35}, {"member": "SnF₄(001)", "note": "[Sn with 3 Br] + HBr → [Sn with 4 Br] + HF. By a learned potential, the surface with 3 Br on its Sn atom and 3 F fewer is metastable by about 0.7 eV.", "r²SCAN+rVV10": 0.06, "HSE06-D3(BJ)": -0.17, "rev-vdW-DF2": -0.29, "RPBE": -0.46, "ωB97M-V": 0.0}, {"member": "amorphous HfF₄", "note": "[Hf with 3 Br] + HBr → [Hf with 4 Br] + HF. By a learned potential, the surface with 4 Br on its Hf atom and 4 F fewer is metastable by about 0.7 eV. Its own record lists a doubt.", "r²SCAN+rVV10": 0.91, "HSE06-D3(BJ)": 0.72, "RPBE": 0.96}, {"member": "amorphous HfOF₂", "note": "[Hf with 3 Br] + HBr → [Hf with 4 Br] + HF. It starts from a rebuilt surface, 0.24 eV below the prepared one in r²SCAN+rVV10, in which the Hf atom has moved 2.1 Å and has 6 F and 1 O as neighbours. With 3 Br, 1 of the surface's own F has gone to a new site, and that state's energy includes this, on which the methods can differ much. By a learned potential, the surface with 4 Br on its Hf atom and 4 F fewer is metastable by about 0.4 eV. Its own record lists a doubt.", "r²SCAN+rVV10": 0.67, "HSE06-D3(BJ)": 0.53, "rev-vdW-DF2": 0.7, "RPBE": 1.12, "ωB97M-V": 0.57}, {"member": "amorphous HfO₂ with 6.7 F per nm²", "note": "[Hf with 3 Br] + HBr → [Hf with 4 Br] + HF. It starts from a rebuilt surface, 0.21 eV below the prepared one in r²SCAN+rVV10, in which the Hf atom has 5 F and 1 O as neighbours. An O and an F beside that atom have traded sites. With 4 Br, 1 of the surface's own O has changed site. That state's energy includes this, on which the methods can differ much. By a learned potential, the surface with 4 Br on its Hf atom and 4 F fewer is metastable by about 0.5 eV. The whole face can rebuild to a lower form. Its own record lists a doubt.", "r²SCAN+rVV10": 0.51, "HSE06-D3(BJ)": 0.31, "rev-vdW-DF2": 0.56, "RPBE": 1.1, "ωB97M-V": 0.34}, {"member": "amorphous ZrF₄", "note": "[Zr with 3 Br] + HBr → [Zr with 4 Br] + HF. With 3 Br, the Zr atom has moved 2.6 Å from its site. With 4 Br, the Zr atom has moved 3.1 Å from its site, and is already partly removed. By a learned potential, the surface with 4 Br on its Zr atom and 4 F fewer is metastable by about 0.8 eV. Its own record lists a doubt.", "HSE06-D3(BJ)": 0.53, "rev-vdW-DF2": 0.67, "RPBE": 0.85, "ωB97M-V": 0.7}, {"member": "fluorinated monoclinic HfO₂(-111), with 18.3 F per nm²", "note": "[Hf with 3 Br] + HBr → [Hf with 4 Br] + HF. It starts from a rebuilt surface, 1.19 eV below the prepared one in r²SCAN+rVV10, in which the Hf atom has already come out onto the surface, 6.3 Å from its site, and has 6 F as neighbours. An O and an F have also traded sites 8 Å from that atom, which gives 0.2 eV of that gain. By a learned potential, the surface with 4 Br on its Hf atom and 4 F fewer is metastable by about 0.3 eV. The whole face can rebuild to a lower form. Its own record lists a doubt.", "r²SCAN+rVV10": 0.55, "rev-vdW-DF2": 0.52, "RPBE": 0.67, "ωB97M-V": 0.5}, {"member": "fluorinated monoclinic ZrO₂(-111), with 18.0 F per nm²", "note": "[Zr with 3 Br] + HBr → [Zr with 4 Br] + HF. It starts from a rebuilt surface, 0.85 eV below the prepared one in r²SCAN+rVV10, in which the Zr atom has already come out onto the surface, 6.4 Å from its site, and has 6 F as neighbours. An O and an F have also traded sites 8 Å from that atom, which gives 0.2 eV of that gain. The whole face can rebuild to a lower form. Its own record lists a doubt.", "r²SCAN+rVV10": 0.5, "HSE06-D3(BJ)": 0.3, "RPBE": 0.66, "ωB97M-V": 0.48}, {"member": "fluorinated rutile SnO₂(110), with 9.3 F per nm²", "note": "One of its states wasn't found as a sound minimum, though it may have one."}, {"member": "β-ZrF₄(-111)", "note": "[Zr with 3 Br] + HBr → [Zr with 4 Br] + HF. By a learned potential, the surface with 4 Br on its Zr atom and 4 F fewer is metastable by about 0.5 eV.", "r²SCAN+rVV10": 0.86, "HSE06-D3(BJ)": 0.75, "rev-vdW-DF2": 0.94, "RPBE": 1.41, "ωB97M-V": 0.82}, {"member": "β-ZrF₄(100)", "note": "[Zr with 3 Br] + HBr → [Zr with 4 Br] + HF. By a learned potential, the surface with 4 Br on its Zr atom and 4 F fewer is metastable by about 0.8 eV.", "r²SCAN+rVV10": 0.96, "rev-vdW-DF2": 0.95, "RPBE": 1.2, "ωB97M-V": 1.0}, {"member": "β-ZrF₄(100) with one added ZrF₄ unit", "note": "[Zr with 3 Br] + HBr → [Zr with 4 Br] + HF. It starts from a rebuilt surface, 0.06 eV below the prepared one in r²SCAN+rVV10, in which the Zr atom has 6 F as neighbours. HSE06-D3(BJ), rev-vdW-DF2 and above all RPBE put the prepared surface below the rebuilt one, which shifts their values wherever only one side is rebuilt. With 4 Br, 1 of the surface's own F has gone to a new site, and that state's energy includes this, on which the methods can differ much. By a learned potential, the surface with 4 Br on its Zr atom and 4 F fewer is metastable by about 0.3 eV.", "r²SCAN+rVV10": 0.4, "HSE06-D3(BJ)": 0.26, "rev-vdW-DF2": 0.37, "ωB97M-V": 0.39}]}, {"quantity": "the energy for the atom to leave with its ligands, in eV", "methods_and_checks": ["A model of a step in thermal atomic layer etching. Materials and reagents are varied systematically, so this pair needn't be a known or workable etch. Each value is the energy of its equation's right side less the left, so a large positive one is a very unfavourable step. What isn't in square brackets is a gas. Each gas is the one written molecule, though some would condense or form dimers, as those of Al and Ga do strongly. Plane-wave PAW DFT, with no zero-point terms. Learned potentials proposed the structures, r²SCAN+rVV10 converged them, and any other method is a single point on those. RPBE has no dispersion term, so can put a state that dispersion binds, as it does a large adsorbed molecule, far too high. This sort missed our check against the temperatures at which chlorosilanes and TiCl₄ begin to etch fluoride powders, which tests only an order. Over 17 cases, the energy of an atom's whole removal from one flat face in r²SCAN+rVV10 put 28 of 38 like pairs (74%) in the measured order, where the mark was 75% and chance gives 50%. Those cases rest on seven slabs, and no other ligand or sort of surface was tested. With two or more ligands on the atom, one search alone can miss a far lower form. "], "members": [{"member": "HfF₄(100)", "note": "[Hf with 4 Br] → [vacancy] + HfBr₄. By a learned potential, the surface with 4 Br on its Hf atom and 4 F fewer is metastable by about 0.7 eV.", "r²SCAN+rVV10": 2.05, "HSE06-D3(BJ)": 1.85, "ωB97M-V": 2.2}, {"member": "HfF₄(100) with one added HfF₄ unit", "note": "[Hf with 4 Br] → [vacancy] + HfBr₄. It starts from a rebuilt surface, 0.09 eV below the prepared one in r²SCAN+rVV10, in which the Hf atom has 6 F as neighbours. HSE06-D3(BJ), rev-vdW-DF2 and above all RPBE put the prepared surface below the rebuilt one, which shifts their values wherever only one side is rebuilt. With 4 Br, 1 of the surface's own F has gone to a new site, and that state's energy includes this, on which the methods can differ much. With 4 Br, a ligand is mainly bonded to a neighbouring Hf atom.", "r²SCAN+rVV10": 1.61, "HSE06-D3(BJ)": 1.48, "rev-vdW-DF2": 1.04}, {"member": "SnF₄(001)", "note": "[Sn with 4 Br] → [vacancy] + SnBr₄. By a learned potential, the surface with 4 Br on its Sn atom and 4 F fewer is metastable by about 0.5 eV.", "r²SCAN+rVV10": 1.85, "HSE06-D3(BJ)": 1.72, "rev-vdW-DF2": 1.38, "RPBE": -0.29, "ωB97M-V": 1.56}, {"member": "amorphous HfF₄", "note": "[Hf with 4 Br] → [vacancy] + HfBr₄. By a learned potential, the surface with 4 Br on its Hf atom and 4 F fewer is metastable by about 0.7 eV. Its own record lists a doubt.", "r²SCAN+rVV10": 1.94, "HSE06-D3(BJ)": 1.94, "rev-vdW-DF2": 1.3, "ωB97M-V": 2.09}, {"member": "amorphous HfOF₂", "note": "[Hf with 4 Br] → [vacancy] + HfBr₄. It starts from a rebuilt surface, 0.24 eV below the prepared one in r²SCAN+rVV10, in which the Hf atom has moved 2.1 Å and has 6 F and 1 O as neighbours. By a learned potential, the surface with 4 Br on its Hf atom and 4 F fewer is metastable by about 0.4 eV. Its own record lists a doubt.", "r²SCAN+rVV10": 2.29, "HSE06-D3(BJ)": 2.11, "rev-vdW-DF2": 1.47, "RPBE": -1.23, "ωB97M-V": 2.56}, {"member": "amorphous HfO₂ with 6.7 F per nm²", "note": "[Hf with 4 Br] → [vacancy] + HfBr₄. It starts from a rebuilt surface, 0.21 eV below the prepared one in r²SCAN+rVV10, in which the Hf atom has 5 F and 1 O as neighbours. An O and an F beside that atom have traded sites. With 4 Br, 1 of the surface's own O has changed site. That state's energy includes this, on which the methods can differ much. Around the vacancy, 1 of the surface's own O has changed site. That state's energy includes this, on which the methods can differ much. By a learned potential, the surface with 4 Br on its Hf atom and 4 F fewer is metastable by about 0.5 eV. The whole face can rebuild to a lower form. Its own record lists a doubt.", "r²SCAN+rVV10": 4.1, "HSE06-D3(BJ)": 4.31, "rev-vdW-DF2": 3.27, "RPBE": 0.96, "ωB97M-V": 4.48}, {"member": "amorphous ZrF₄", "note": "[Zr with 4 Br] → [vacancy] + ZrBr₄. With 4 Br, the Zr atom has moved 3.1 Å from its site, and is already partly removed. By a learned potential, the surface with 4 Br on its Zr atom and 4 F fewer is metastable by about 0.8 eV. Its own record lists a doubt.", "r²SCAN+rVV10": 1.49, "ωB97M-V": 1.49}, {"member": "fluorinated monoclinic HfO₂(-111), with 18.3 F per nm²", "note": "[Hf with 4 Br] → [vacancy] + HfBr₄. It starts from a rebuilt surface, 1.19 eV below the prepared one in r²SCAN+rVV10, in which the Hf atom has already come out onto the surface, 6.3 Å from its site, and has 6 F as neighbours. An O and an F have also traded sites 8 Å from that atom, which gives 0.2 eV of that gain. By a learned potential, the surface with 4 Br on its Hf atom and 4 F fewer is metastable by about 0.3 eV. The whole face can rebuild to a lower form. Its own record lists a doubt.", "r²SCAN+rVV10": 2.21, "HSE06-D3(BJ)": 2.32, "rev-vdW-DF2": 1.69, "RPBE": 0.16, "ωB97M-V": 2.42}, {"member": "fluorinated monoclinic ZrO₂(-111), with 18.0 F per nm²", "note": "[Zr with 4 Br] → [vacancy] + ZrBr₄. It starts from a rebuilt surface, 0.85 eV below the prepared one in r²SCAN+rVV10, in which the Zr atom has already come out onto the surface, 6.4 Å from its site, and has 6 F as neighbours. An O and an F have also traded sites 8 Å from that atom, which gives 0.2 eV of that gain. The whole face can rebuild to a lower form. Its own record lists a doubt.", "r²SCAN+rVV10": 2.16, "HSE06-D3(BJ)": 2.25, "rev-vdW-DF2": 1.66, "RPBE": 0.08, "ωB97M-V": 2.3}, {"member": "fluorinated rutile SnO₂(110), with 9.3 F per nm²", "note": "One of its states wasn't found as a sound minimum, though it may have one."}, {"member": "β-ZrF₄(-111)", "note": "[Zr with 4 Br] → [vacancy] + ZrBr₄. By a learned potential, the surface with 4 Br on its Zr atom and 4 F fewer is metastable by about 0.5 eV.", "HSE06-D3(BJ)": 1.23, "rev-vdW-DF2": 0.53, "RPBE": -1.85, "ωB97M-V": 1.37}, {"member": "β-ZrF₄(100)", "note": "[Zr with 4 Br] → [vacancy] + ZrBr₄. By a learned potential, the surface with 4 Br on its Zr atom and 4 F fewer is metastable by about 0.8 eV.", "r²SCAN+rVV10": 1.95, "HSE06-D3(BJ)": 1.82, "rev-vdW-DF2": 1.1, "RPBE": -1.67, "ωB97M-V": 2.09}, {"member": "β-ZrF₄(100) with one added ZrF₄ unit", "note": "[Zr with 4 Br] → [vacancy] + ZrBr₄. It starts from a rebuilt surface, 0.06 eV below the prepared one in r²SCAN+rVV10, in which the Zr atom has 6 F as neighbours. HSE06-D3(BJ), rev-vdW-DF2 and above all RPBE put the prepared surface below the rebuilt one, which shifts their values wherever only one side is rebuilt. With 4 Br, 1 of the surface's own F has gone to a new site, and that state's energy includes this, on which the methods can differ much. By a learned potential, the surface with 4 Br on its Zr atom and 4 F fewer is metastable by about 0.3 eV.", "r²SCAN+rVV10": 1.53, "HSE06-D3(BJ)": 1.4, "rev-vdW-DF2": 0.98, "ωB97M-V": 1.63}]}, {"quantity": "the energy of the whole removal from this site, in eV", "methods_and_checks": ["A model of a step in thermal atomic layer etching. Materials and reagents are varied systematically, so this pair needn't be a known or workable etch. Each value is the energy of its equation's right side less the left, so a large positive one is a very unfavourable step. What isn't in square brackets is a gas. Each gas is the one written molecule, though some would condense or form dimers, as those of Al and Ga do strongly. Plane-wave PAW DFT, with no zero-point terms. Learned potentials proposed the structures, r²SCAN+rVV10 converged them, and any other method is a single point on those. RPBE has no dispersion term, so can put a state that dispersion binds, as it does a large adsorbed molecule, far too high. This sort missed our check against the temperatures at which chlorosilanes and TiCl₄ begin to etch fluoride powders, which tests only an order. Over 17 cases, the energy of an atom's whole removal from one flat face in r²SCAN+rVV10 put 28 of 38 like pairs (74%) in the measured order, where the mark was 75% and chance gives 50%. Those cases rest on seven slabs, and no other ligand or sort of surface was tested. With two or more ligands on the atom, one search alone can miss a far lower form. "], "members": [{"member": "HfF₄(100)", "note": "[surface] + 4 HBr → [vacancy] + HfBr₄ + 4 HF.", "r²SCAN+rVV10": 4.4, "HSE06-D3(BJ)": 3.64, "rev-vdW-DF2": 3.56, "RPBE": 1.74, "ωB97M-V": 4.45}, {"member": "HfF₄(100) with one added HfF₄ unit", "note": "[surface] + 4 HBr → [vacancy] + HfBr₄ + 4 HF. It starts from a rebuilt surface, 0.09 eV below the prepared one in r²SCAN+rVV10, in which the Hf atom has 6 F as neighbours. HSE06-D3(BJ), rev-vdW-DF2 and above all RPBE put the prepared surface below the rebuilt one, which shifts their values wherever only one side is rebuilt.", "r²SCAN+rVV10": 2.97, "HSE06-D3(BJ)": 2.02, "rev-vdW-DF2": 2.14, "ωB97M-V": 3.04}, {"member": "SnF₄(001)", "note": "[surface] + 4 HBr → [vacancy] + SnBr₄ + 4 HF.", "r²SCAN+rVV10": 2.4, "HSE06-D3(BJ)": 1.42, "rev-vdW-DF2": 1.1, "RPBE": -0.59, "ωB97M-V": 2.05}, {"member": "amorphous HfF₄", "note": "[surface] + 4 HBr → [vacancy] + HfBr₄ + 4 HF. Its own record lists a doubt.", "r²SCAN+rVV10": 3.75, "HSE06-D3(BJ)": 3.13, "rev-vdW-DF2": 3.1, "RPBE": 1.64, "ωB97M-V": 3.82}, {"member": "amorphous HfOF₂", "note": "[surface] + 4 HBr → [vacancy] + HfBr₄ + 4 HF. It starts from a rebuilt surface, 0.24 eV below the prepared one in r²SCAN+rVV10, in which the Hf atom has moved 2.1 Å and has 6 F and 1 O as neighbours. Its own record lists a doubt.", "r²SCAN+rVV10": 3.95, "HSE06-D3(BJ)": 3.05, "rev-vdW-DF2": 3.12, "ωB97M-V": 4.05}, {"member": "amorphous HfO₂ with 6.7 F per nm²", "note": "[surface] + 4 HBr → [vacancy] + HfBr₄ + 4 HF. It starts from a rebuilt surface, 0.21 eV below the prepared one in r²SCAN+rVV10, in which the Hf atom has 5 F and 1 O as neighbours. An O and an F beside that atom have traded sites. Around the vacancy, 1 of the surface's own O has changed site. That state's energy includes this, on which the methods can differ much. The whole face can rebuild to a lower form. Its own record lists a doubt.", "r²SCAN+rVV10": 5.28, "HSE06-D3(BJ)": 4.68, "rev-vdW-DF2": 4.51, "RPBE": 2.9, "ωB97M-V": 5.43}, {"member": "amorphous ZrF₄", "note": "[surface] + 4 HBr → [vacancy] + ZrBr₄ + 4 HF. Its own record lists a doubt.", "r²SCAN+rVV10": 3.67, "HSE06-D3(BJ)": 3.14, "rev-vdW-DF2": 3.24, "ωB97M-V": 3.82}, {"member": "fluorinated monoclinic HfO₂(-111), with 18.3 F per nm²", "note": "[surface] + 4 HBr → [vacancy] + HfBr₄ + 4 HF. It starts from a rebuilt surface, 1.19 eV below the prepared one in r²SCAN+rVV10, in which the Hf atom has already come out onto the surface, 6.3 Å from its site, and has 6 F as neighbours. An O and an F have also traded sites 8 Å from that atom, which gives 0.2 eV of that gain. The whole face can rebuild to a lower form. Its own record lists a doubt.", "r²SCAN+rVV10": 3.53, "HSE06-D3(BJ)": 3.0, "rev-vdW-DF2": 3.06, "RPBE": 1.96, "ωB97M-V": 3.63}, {"member": "fluorinated monoclinic ZrO₂(-111), with 18.0 F per nm²", "note": "[surface] + 4 HBr → [vacancy] + ZrBr₄ + 4 HF. It starts from a rebuilt surface, 0.85 eV below the prepared one in r²SCAN+rVV10, in which the Zr atom has already come out onto the surface, 6.4 Å from its site, and has 6 F as neighbours. An O and an F have also traded sites 8 Å from that atom, which gives 0.2 eV of that gain. The whole face can rebuild to a lower form. Its own record lists a doubt.", "r²SCAN+rVV10": 3.35, "HSE06-D3(BJ)": 2.87, "rev-vdW-DF2": 2.94, "RPBE": 1.82, "ωB97M-V": 3.55}, {"member": "fluorinated rutile SnO₂(110), with 9.3 F per nm²", "note": "[surface] + 4 HBr → [vacancy] + SnBr₄ + 4 HF. Its own record lists a doubt.", "r²SCAN+rVV10": 3.8, "HSE06-D3(BJ)": 3.11, "rev-vdW-DF2": 2.51, "RPBE": 0.61, "ωB97M-V": 3.74}, {"member": "β-ZrF₄(-111)", "note": "[surface] + 4 HBr → [vacancy] + ZrBr₄ + 4 HF.", "r²SCAN+rVV10": 3.44, "HSE06-D3(BJ)": 2.82, "rev-vdW-DF2": 2.87, "RPBE": 1.46, "ωB97M-V": 3.59}, {"member": "β-ZrF₄(100)", "note": "[surface] + 4 HBr → [vacancy] + ZrBr₄ + 4 HF.", "r²SCAN+rVV10": 4.14, "HSE06-D3(BJ)": 3.5, "rev-vdW-DF2": 3.41, "RPBE": 1.58, "ωB97M-V": 4.34}, {"member": "β-ZrF₄(100) with one added ZrF₄ unit", "note": "[surface] + 4 HBr → [vacancy] + ZrBr₄ + 4 HF. It starts from a rebuilt surface, 0.06 eV below the prepared one in r²SCAN+rVV10, in which the Zr atom has 6 F as neighbours. HSE06-D3(BJ), rev-vdW-DF2 and above all RPBE put the prepared surface below the rebuilt one, which shifts their values wherever only one side is rebuilt.", "r²SCAN+rVV10": 2.79, "HSE06-D3(BJ)": 1.94, "rev-vdW-DF2": 2.06, "RPBE": 0.06, "ωB97M-V": 2.96}]}, {"quantity": "the energy of the whole removal from the bulk crystal, in eV", "methods_and_checks": ["A model of a step in thermal atomic layer etching. Materials and reagents are varied systematically, so this pair needn't be a known or workable etch. Each value is the energy of its equation's right side less the left, so a large positive one is a very unfavourable step. What isn't in square brackets is a gas. Each gas is the one written molecule, though some would condense or form dimers, as those of Al and Ga do strongly. Plane-wave PAW DFT, with no zero-point terms. Learned potentials proposed the structures, r²SCAN+rVV10 converged them, and any other method is a single point on those. RPBE has no dispersion term, so can put a state that dispersion binds, as it does a large adsorbed molecule, far too high. This sort missed our check against the temperatures at which chlorosilanes and TiCl₄ begin to etch fluoride powders, which tests only an order. Over 17 cases, the energy of an atom's whole removal from one flat face in r²SCAN+rVV10 put 28 of 38 like pairs (74%) in the measured order, where the mark was 75% and chance gives 50%. Those cases rest on seven slabs, and no other ligand or sort of surface was tested. With two or more ligands on the atom, one search alone can miss a far lower form. "], "members": [{"member": "HfF₄(100)", "note": "[Hf's share of the crystal] + 4 HBr → HfBr₄ + 4 HF. It doesn't depend on the face.", "r²SCAN+rVV10": 3.48, "HSE06-D3(BJ)": 2.79, "rev-vdW-DF2": 2.85, "RPBE": 1.42, "ωB97M-V": 3.54}, {"member": "HfF₄(100) with one added HfF₄ unit", "note": "[Hf's share of the crystal] + 4 HBr → HfBr₄ + 4 HF. It doesn't depend on the face.", "r²SCAN+rVV10": 3.48, "HSE06-D3(BJ)": 2.79, "rev-vdW-DF2": 2.85, "RPBE": 1.42, "ωB97M-V": 3.54}, {"member": "SnF₄(001)", "note": "[Sn's share of the crystal] + 4 HBr → SnBr₄ + 4 HF. It doesn't depend on the face.", "r²SCAN+rVV10": -0.03, "HSE06-D3(BJ)": -0.88, "rev-vdW-DF2": -0.71, "ωB97M-V": -0.29}, {"member": "β-ZrF₄(-111)", "note": "[Zr's share of the crystal] + 4 HBr → ZrBr₄ + 4 HF. It doesn't depend on the face.", "r²SCAN+rVV10": 3.28, "HSE06-D3(BJ)": 2.69, "rev-vdW-DF2": 2.74, "RPBE": 1.31, "ωB97M-V": 3.47}, {"member": "β-ZrF₄(100)", "note": "[Zr's share of the crystal] + 4 HBr → ZrBr₄ + 4 HF. It doesn't depend on the face.", "r²SCAN+rVV10": 3.28, "HSE06-D3(BJ)": 2.69, "rev-vdW-DF2": 2.74, "RPBE": 1.31, "ωB97M-V": 3.47}, {"member": "β-ZrF₄(100) with one added ZrF₄ unit", "note": "[Zr's share of the crystal] + 4 HBr → ZrBr₄ + 4 HF. It doesn't depend on the face.", "r²SCAN+rVV10": 3.28, "HSE06-D3(BJ)": 2.69, "rev-vdW-DF2": 2.74, "RPBE": 1.31, "ωB97M-V": 3.47}]}, {"quantity": "the energy to take up the last ligand from another reagent, in eV", "methods_and_checks": ["A model of a step in thermal atomic layer etching. Materials and reagents are varied systematically, so this pair needn't be a known or workable etch. Each value is the energy of its equation's right side less the left, so a large positive one is a very unfavourable step. What isn't in square brackets is a gas. Each gas is the one written molecule, though some would condense or form dimers, as those of Al and Ga do strongly. Plane-wave PAW DFT, with no zero-point terms. Learned potentials proposed the structures, r²SCAN+rVV10 converged them, and any other method is a single point on those. RPBE has no dispersion term, so can put a state that dispersion binds, as it does a large adsorbed molecule, far too high. This sort missed our check against the temperatures at which chlorosilanes and TiCl₄ begin to etch fluoride powders, which tests only an order. Over 17 cases, the energy of an atom's whole removal from one flat face in r²SCAN+rVV10 put 28 of 38 like pairs (74%) in the measured order, where the mark was 75% and chance gives 50%. Those cases rest on seven slabs, and no other ligand or sort of surface was tested. With two or more ligands on the atom, one search alone can miss a far lower form. "], "members": [{"member": "HfF₄(100)", "note": "[Hf with 3 Br] + SiBr₄ → [Hf with 4 Br] + SiFBr₃. With 3 Br, a ligand is mainly bonded to a neighbouring Hf atom. By a learned potential, the surface with 4 Br on its Hf atom and 4 F fewer is metastable by about 0.7 eV.", "r²SCAN+rVV10": 0.51, "RPBE": 0.8, "ωB97M-V": 0.51}, {"member": "HfF₄(100) with one added HfF₄ unit", "note": "[Hf with 3 Br] + SiBr₄ → [Hf with 4 Br] + SiFBr₃. It starts from a rebuilt surface, 0.09 eV below the prepared one in r²SCAN+rVV10, in which the Hf atom has 6 F as neighbours. HSE06-D3(BJ), rev-vdW-DF2 and above all RPBE put the prepared surface below the rebuilt one, which shifts their values wherever only one side is rebuilt. With 4 Br, 1 of the surface's own F has gone to a new site, and that state's energy includes this, on which the methods can differ much. With 4 Br, a ligand is mainly bonded to a neighbouring Hf atom.", "r²SCAN+rVV10": -0.13, "HSE06-D3(BJ)": -0.16, "rev-vdW-DF2": -0.11, "RPBE": 0.01}, {"member": "SnF₄(001)", "note": "[Sn with 3 Br] + SiBr₄ → [Sn with 4 Br] + SiFBr₃. By a learned potential, the surface with 3 Br on its Sn atom and 3 F fewer is metastable by about 0.7 eV.", "HSE06-D3(BJ)": -0.58, "RPBE": -0.91}, {"member": "amorphous HfF₄", "note": "[Hf with 3 Br] + SiBr₄ → [Hf with 4 Br] + SiFBr₃. By a learned potential, the surface with 4 Br on its Hf atom and 4 F fewer is metastable by about 0.7 eV. Its own record lists a doubt.", "r²SCAN+rVV10": 0.36, "HSE06-D3(BJ)": 0.31, "rev-vdW-DF2": 0.35, "RPBE": 0.5, "ωB97M-V": 0.34}, {"member": "amorphous HfOF₂", "note": "[Hf with 3 Br] + SiBr₄ → [Hf with 4 Br] + SiFBr₃. It starts from a rebuilt surface, 0.24 eV below the prepared one in r²SCAN+rVV10, in which the Hf atom has moved 2.1 Å and has 6 F and 1 O as neighbours. With 3 Br, 1 of the surface's own F has gone to a new site, and that state's energy includes this, on which the methods can differ much. By a learned potential, the surface with 4 Br on its Hf atom and 4 F fewer is metastable by about 0.4 eV. Its own record lists a doubt.", "r²SCAN+rVV10": 0.12, "HSE06-D3(BJ)": 0.12, "rev-vdW-DF2": 0.21, "RPBE": 0.66, "ωB97M-V": 0.03}, {"member": "amorphous HfO₂ with 6.7 F per nm²", "note": "[Hf with 3 Br] + SiBr₄ → [Hf with 4 Br] + SiFBr₃. It starts from a rebuilt surface, 0.21 eV below the prepared one in r²SCAN+rVV10, in which the Hf atom has 5 F and 1 O as neighbours. An O and an F beside that atom have traded sites. With 4 Br, 1 of the surface's own O has changed site. That state's energy includes this, on which the methods can differ much. By a learned potential, the surface with 4 Br on its Hf atom and 4 F fewer is metastable by about 0.5 eV. The whole face can rebuild to a lower form. Its own record lists a doubt.", "r²SCAN+rVV10": -0.04, "HSE06-D3(BJ)": -0.09, "rev-vdW-DF2": 0.08, "RPBE": 0.64, "ωB97M-V": -0.2}, {"member": "amorphous ZrF₄", "note": "[Zr with 3 Br] + SiBr₄ → [Zr with 4 Br] + SiFBr₃. With 3 Br, the Zr atom has moved 2.6 Å from its site. With 4 Br, the Zr atom has moved 3.1 Å from its site, and is already partly removed. By a learned potential, the surface with 4 Br on its Zr atom and 4 F fewer is metastable by about 0.8 eV. Its own record lists a doubt.", "r²SCAN+rVV10": 0.13, "HSE06-D3(BJ)": 0.13, "rev-vdW-DF2": 0.19, "RPBE": 0.39, "ωB97M-V": 0.17}, {"member": "fluorinated monoclinic HfO₂(-111), with 18.3 F per nm²", "note": "[Hf with 3 Br] + SiBr₄ → [Hf with 4 Br] + SiFBr₃. It starts from a rebuilt surface, 1.19 eV below the prepared one in r²SCAN+rVV10, in which the Hf atom has already come out onto the surface, 6.3 Å from its site, and has 6 F as neighbours. An O and an F have also traded sites 8 Å from that atom, which gives 0.2 eV of that gain. By a learned potential, the surface with 4 Br on its Hf atom and 4 F fewer is metastable by about 0.3 eV. The whole face can rebuild to a lower form. Its own record lists a doubt.", "r²SCAN+rVV10": 0.01, "HSE06-D3(BJ)": -0.07, "rev-vdW-DF2": 0.04, "ωB97M-V": -0.03}, {"member": "fluorinated monoclinic ZrO₂(-111), with 18.0 F per nm²", "note": "[Zr with 3 Br] + SiBr₄ → [Zr with 4 Br] + SiFBr₃. It starts from a rebuilt surface, 0.85 eV below the prepared one in r²SCAN+rVV10, in which the Zr atom has already come out onto the surface, 6.4 Å from its site, and has 6 F as neighbours. An O and an F have also traded sites 8 Å from that atom, which gives 0.2 eV of that gain. The whole face can rebuild to a lower form. Its own record lists a doubt.", "r²SCAN+rVV10": -0.05, "HSE06-D3(BJ)": -0.11, "rev-vdW-DF2": 0.01, "RPBE": 0.2, "ωB97M-V": -0.05}, {"member": "fluorinated rutile SnO₂(110), with 9.3 F per nm²", "note": "One of its states wasn't found as a sound minimum, though it may have one."}, {"member": "β-ZrF₄(-111)", "note": "[Zr with 3 Br] + SiBr₄ → [Zr with 4 Br] + SiFBr₃. By a learned potential, the surface with 4 Br on its Zr atom and 4 F fewer is metastable by about 0.5 eV.", "r²SCAN+rVV10": 0.31, "HSE06-D3(BJ)": 0.34, "rev-vdW-DF2": 0.46, "RPBE": 0.96, "ωB97M-V": 0.29}, {"member": "β-ZrF₄(100)", "note": "[Zr with 3 Br] + SiBr₄ → [Zr with 4 Br] + SiFBr₃. By a learned potential, the surface with 4 Br on its Zr atom and 4 F fewer is metastable by about 0.8 eV.", "r²SCAN+rVV10": 0.41, "HSE06-D3(BJ)": 0.43, "RPBE": 0.74}, {"member": "β-ZrF₄(100) with one added ZrF₄ unit", "note": "[Zr with 3 Br] + SiBr₄ → [Zr with 4 Br] + SiFBr₃. It starts from a rebuilt surface, 0.06 eV below the prepared one in r²SCAN+rVV10, in which the Zr atom has 6 F as neighbours. HSE06-D3(BJ), rev-vdW-DF2 and above all RPBE put the prepared surface below the rebuilt one, which shifts their values wherever only one side is rebuilt. With 4 Br, 1 of the surface's own F has gone to a new site, and that state's energy includes this, on which the methods can differ much. By a learned potential, the surface with 4 Br on its Zr atom and 4 F fewer is metastable by about 0.3 eV.", "rev-vdW-DF2": -0.11, "RPBE": 0.03}]}, {"quantity": "the energy of the whole removal from this site by that reagent, in eV", "methods_and_checks": ["A model of a step in thermal atomic layer etching. Materials and reagents are varied systematically, so this pair needn't be a known or workable etch. Each value is the energy of its equation's right side less the left, so a large positive one is a very unfavourable step. What isn't in square brackets is a gas. Each gas is the one written molecule, though some would condense or form dimers, as those of Al and Ga do strongly. Plane-wave PAW DFT, with no zero-point terms. Learned potentials proposed the structures, r²SCAN+rVV10 converged them, and any other method is a single point on those. RPBE has no dispersion term, so can put a state that dispersion binds, as it does a large adsorbed molecule, far too high. This sort missed our check against the temperatures at which chlorosilanes and TiCl₄ begin to etch fluoride powders, which tests only an order. Over 17 cases, the energy of an atom's whole removal from one flat face in r²SCAN+rVV10 put 28 of 38 like pairs (74%) in the measured order, where the mark was 75% and chance gives 50%. Those cases rest on seven slabs, and no other ligand or sort of surface was tested. With two or more ligands on the atom, one search alone can miss a far lower form. "], "members": [{"member": "HfF₄(100)", "note": "[surface] + 4 SiBr₄ → [vacancy] + HfBr₄ + 4 SiFBr₃.", "r²SCAN+rVV10": 2.21, "HSE06-D3(BJ)": 2.02, "rev-vdW-DF2": 1.64, "RPBE": -0.09, "ωB97M-V": 2.31}, {"member": "HfF₄(100) with one added HfF₄ unit", "note": "[surface] + 4 SiBr₄ → [vacancy] + HfBr₄ + 4 SiFBr₃. It starts from a rebuilt surface, 0.09 eV below the prepared one in r²SCAN+rVV10, in which the Hf atom has 6 F as neighbours. HSE06-D3(BJ), rev-vdW-DF2 and above all RPBE put the prepared surface below the rebuilt one, which shifts their values wherever only one side is rebuilt.", "r²SCAN+rVV10": 0.77, "HSE06-D3(BJ)": 0.4, "ωB97M-V": 0.9}, {"member": "SnF₄(001)", "note": "[surface] + 4 SiBr₄ → [vacancy] + SnBr₄ + 4 SiFBr₃.", "r²SCAN+rVV10": 0.21, "HSE06-D3(BJ)": -0.2, "rev-vdW-DF2": -0.82, "RPBE": -2.42, "ωB97M-V": -0.09}, {"member": "amorphous HfF₄", "note": "[surface] + 4 SiBr₄ → [vacancy] + HfBr₄ + 4 SiFBr₃. Its own record lists a doubt.", "r²SCAN+rVV10": 1.56, "HSE06-D3(BJ)": 1.52, "rev-vdW-DF2": 1.18}, {"member": "amorphous HfOF₂", "note": "[surface] + 4 SiBr₄ → [vacancy] + HfBr₄ + 4 SiFBr₃. It starts from a rebuilt surface, 0.24 eV below the prepared one in r²SCAN+rVV10, in which the Hf atom has moved 2.1 Å and has 6 F and 1 O as neighbours. Its own record lists a doubt.", "r²SCAN+rVV10": 1.75, "HSE06-D3(BJ)": 1.44, "rev-vdW-DF2": 1.2, "ωB97M-V": 1.91}, {"member": "amorphous HfO₂ with 6.7 F per nm²", "note": "[surface] + 4 SiBr₄ → [vacancy] + HfBr₄ + 4 SiFBr₃. It starts from a rebuilt surface, 0.21 eV below the prepared one in r²SCAN+rVV10, in which the Hf atom has 5 F and 1 O as neighbours. An O and an F beside that atom have traded sites. Around the vacancy, 1 of the surface's own O has changed site. That state's energy includes this, on which the methods can differ much. The whole face can rebuild to a lower form. Its own record lists a doubt.", "r²SCAN+rVV10": 3.09, "HSE06-D3(BJ)": 3.06, "rev-vdW-DF2": 2.58, "RPBE": 1.07, "ωB97M-V": 3.29}, {"member": "amorphous ZrF₄", "note": "[surface] + 4 SiBr₄ → [vacancy] + ZrBr₄ + 4 SiFBr₃. Its own record lists a doubt.", "r²SCAN+rVV10": 1.47, "HSE06-D3(BJ)": 1.52, "rev-vdW-DF2": 1.32}, {"member": "fluorinated monoclinic HfO₂(-111), with 18.3 F per nm²", "note": "[surface] + 4 SiBr₄ → [vacancy] + HfBr₄ + 4 SiFBr₃. It starts from a rebuilt surface, 1.19 eV below the prepared one in r²SCAN+rVV10, in which the Hf atom has already come out onto the surface, 6.3 Å from its site, and has 6 F as neighbours. An O and an F have also traded sites 8 Å from that atom, which gives 0.2 eV of that gain. The whole face can rebuild to a lower form. Its own record lists a doubt.", "r²SCAN+rVV10": 1.34, "HSE06-D3(BJ)": 1.38, "rev-vdW-DF2": 1.14, "RPBE": 0.13, "ωB97M-V": 1.49}, {"member": "fluorinated monoclinic ZrO₂(-111), with 18.0 F per nm²", "note": "[surface] + 4 SiBr₄ → [vacancy] + ZrBr₄ + 4 SiFBr₃. It starts from a rebuilt surface, 0.85 eV below the prepared one in r²SCAN+rVV10, in which the Zr atom has already come out onto the surface, 6.4 Å from its site, and has 6 F as neighbours. An O and an F have also traded sites 8 Å from that atom, which gives 0.2 eV of that gain. The whole face can rebuild to a lower form. Its own record lists a doubt.", "r²SCAN+rVV10": 1.16, "HSE06-D3(BJ)": 1.25, "RPBE": -0.01, "ωB97M-V": 1.41}, {"member": "fluorinated rutile SnO₂(110), with 9.3 F per nm²", "note": "[surface] + 4 SiBr₄ → [vacancy] + SnBr₄ + 4 SiFBr₃. Its own record lists a doubt.", "HSE06-D3(BJ)": 1.5, "rev-vdW-DF2": 0.59, "RPBE": -1.22}, {"member": "β-ZrF₄(-111)", "note": "[surface] + 4 SiBr₄ → [vacancy] + ZrBr₄ + 4 SiFBr₃.", "r²SCAN+rVV10": 1.24, "HSE06-D3(BJ)": 1.21, "rev-vdW-DF2": 0.95, "RPBE": -0.37, "ωB97M-V": 1.45}, {"member": "β-ZrF₄(100)", "note": "[surface] + 4 SiBr₄ → [vacancy] + ZrBr₄ + 4 SiFBr₃.", "r²SCAN+rVV10": 1.95, "HSE06-D3(BJ)": 1.89, "rev-vdW-DF2": 1.49, "RPBE": -0.25, "ωB97M-V": 2.2}, {"member": "β-ZrF₄(100) with one added ZrF₄ unit", "note": "[surface] + 4 SiBr₄ → [vacancy] + ZrBr₄ + 4 SiFBr₃. It starts from a rebuilt surface, 0.06 eV below the prepared one in r²SCAN+rVV10, in which the Zr atom has 6 F as neighbours. HSE06-D3(BJ), rev-vdW-DF2 and above all RPBE put the prepared surface below the rebuilt one, which shifts their values wherever only one side is rebuilt.", "r²SCAN+rVV10": 0.6, "ωB97M-V": 0.82}]}]}